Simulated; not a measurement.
{"formula": "LiCrCl4", "space_group": "Imma", "property": "effective masses", "method": {"name": "r²SCAN+U without spin–orbit coupling or phonons, as the bare bands' conductivity masses, averaged over each edge's carriers at 300 K", "program": "The DFT code and BoltzTraP2 26.3.1", "known_error": "We have no test on magnets, whose masses depend strongly on the functional and the U."}, "notes": ["A carrier's mass is the harmonic mean over directions.", "The distance to the next band is the least at one k-point, among the states within 0.1 eV of the edge.", "The moments are held in their order, which a real crystal may have lost at 300 K. Another order, even of nearly the same energy, can halve or double a heavy mass.", "Values are capped at 50 mₑ. A heavier mass is only rough, and the interpolation's noise can make it far too light.", "These masses can depend strongly on the U, and with the same U two codes differed by a quarter in one of our tests. Real carriers in such a crystal may hop as small polarons, which are left out.", "The remaining notes are on the crystal's structure and ground state.", "In our tests on five chlorides and bromides, the gap in r²SCAN with a U was up to 1.5 eV too narrow.", "r²SCAN+U can choose the wrong magnetic order, or give one to a crystal that really has none."], "structure": {"cell": {"a": 6.999, "b": 7.249, "c": 10.207}, "sites": [["Li", "4a", 0, 0, 0], ["Cr", "4c", 0.25, 0.25, 0.25], ["Cl", "8h", 0, 0.025, 0.253], ["Cl", "8i", 0.2438, 0.25, 0.022]], "relaxed_in": "r²SCAN+U (U = 1 eV on Cr)", "starting_structure": "a calculated one from the Alexandria database"}, "values": {"electron_mass_mₑ": 2.3, "electron_masses_by_direction_mₑ": {"along a": 1.0, "along b": 3.1, "along c": "over 50"}, "electron_density_of_states_mass_mₑ": 4.6, "effective_density_of_conduction_states_at_300_K_per_cm3": 2.5e+20, "distance_to_the_next_conduction_band_of_its_spin_eV": 0.0, "hole_mass_mₑ": 2.5, "hole_masses_by_direction_mₑ": {"along a": 0.83, "along b": "over 50", "along c": "over 50"}, "hole_density_of_states_mass_mₑ": 6.6, "effective_density_of_valence_states_at_300_K_per_cm3": 4.3e+20, "distance_to_the_next_valence_band_of_its_spin_eV": 0.22}, "ground_state": {"method": "r²SCAN+U", "program": "dft", "energy_above_hull_meV_per_atom": 28, "magnetic_order": "antiferromagnetic"}, "notes_on_the_results": {"notes": ["Electrons: 1.03 mₑ along a, 3.11 along b and 54 along c, with a harmonic mean of 2.29. Their density-of-states mass, with all bands and valleys, is 4.60 mₑ. Two bands of one spin meet at the edge, to within 5 meV.", "Holes: 0.83 mₑ along a, 210 along b and 2900 along c, with a harmonic mean of 2.49. Their density-of-states mass, with all bands and valleys, is 6.61 mₑ. At the edge's own wavevector, the next band of its spin lies 0.30 eV lower. Among the states within 0.1 eV of the edge, that vertical distance falls to about 0.22 eV.", "The magnetic cell is twice as large as the crystal's primitive cell. That folds the bands, so the next band can be the same one, brought from another wavevector."]}, "run_times": {"this_property": ["r²SCAN+U single point with band energies, 6 runs (24 atoms, 72 k-points, spin-polarised): from 12 s (bands at 1 k-point) to 75 s (bands at 320 k-points) on 16 vCPUs (AMD EPYC), summing to 4.5 min.", "BoltzTraP2, band interpolation and Boltzmann transport (24 atoms, 14 bands, 390 irreducible k-points): 3 s on 4 vCPUs (AMD EPYC).", "Together these used 73 vCPU-minutes."]}}